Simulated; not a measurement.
{"step": "Si–N + H₂O → Si–OH + H–N", "site": "one of the stack's own Si–N bonds", "place": "1.6 Å into the amorphous SiO₂ from interface 1, the Si face, (0001), of 4H-SiC under nitrided SiO₂", "stack": "nitrided SiO₂ on the polar faces of 4H-SiC", "series": ["the reactions of one bond (at Si204–N187, one of the stack's own Si–N bonds) in a stack of nitrided SiO₂ on the polar faces of 4H-SiC, by the reagent"], "model": "The clean cell has 283 atoms and is 11.1 × 11.1 Å in the plane. It repeats 15 Å of 4H-SiC and 12 Å of amorphous SiO₂, with no vacuum. In the plane the 4H-SiC has r²SCAN's lattice constant (a = 3.078 Å). The film is one small, fully bonded network of about 2.3 g/cm³, which stands in for the glass. It has five N atoms near interface 1, but its band edges and permittivity are taken as the pure oxide's. Interface 1 has six Si–O and five Si–N bonds to the film, with one C adatom on three Si. Interface 2 has three C–Si and three C–O bonds to the film, with eight threefold N atoms in place of C. The cell is one of 48 networks that were annealed by switching bonds under a model of springs, with three H atoms on chosen sorts of site. The learned potential PET-MAD relaxed the lowest, and r²SCAN chose among eight for a low energy, a clean gap, a small field in the channel and a usual density. The cell was aged until 47 anneals and pushes with PET-MAD proposed nothing that r²SCAN put 0.01 eV lower. r²SCAN then relaxed its atoms and its period. A real interface has many local structures, and this is only one.", "method": "Plane-wave PAW DFT in our DFT code, with waves that fade out about a cutoff of 510 eV and end at 561, the one k-point (¼, ¼, ¼) and 0.01 eV of Gaussian smearing. A model of springs sketched routes for this step, with its possible partners and the sides from which they meet. A learned potential followed those, and proposed 3 routes. The meta-GGA r²SCAN took a single point at each one's top, and relaxed the ends of the lowest 2, with all atoms free in a fixed lattice. It ran a climbing-image nudged elastic band of five inner images on 2 of them, and the one with about the lowest top is given, with a preference for the named bonds and for low ends. The screened hybrid HSE06 then relaxed that route's ends and band again. The values in the double range-separated hybrid HISS are single points on HSE06's structures. The values in r²SCAN+rVV10 and the GGA RPBE are single points on r²SCAN's structures. The periodic images of each stage's fitted dipole are removed by this study's own model of layered dielectrics. Every functional's start, top and end were solved with a search for lower electronic states. This is one step at one site of one model, and another mechanism can be lower. The energies have no vibrations, tunnelling or temperature.", "known_errors": "Against 10 measured activation energies of H₂'s reaction with dangling bonds and of the H's loss, with zero-point terms, HSE06 was 0.35 eV off on average (16% of their size). That missed our marks, but beat predicting no change between like cases. The others' mean misses were: HISS 0.36 eV (17%), r²SCAN 0.39 eV (18%). At the Si and Ge of a channel, its barriers counted from H₂ in the gas were on average 0.33 eV too low (21%), and its energies to free an H atom 0.48 eV too high (18%). Some of the measured barriers count from H₂ dissolved in the oxide, which could move that first error by 0.1 eV (6%) either way. Those are all in Si, SiGe, SiC or SiO₂, and no other material's, passivant's or step's energy was checked. In 162 cases drawn at random, a wider search from another seed found a top over 0.1 eV lower in r²SCAN for 11, by up to 1.05 eV (65% of its barrier). In 124 cases, VASP's r²SCAN barrier on the same structures differed by 0.01 eV on average (0.9%).", "notes": ["In HSE06 and r²SCAN an atom over 5 Å away moves by over 0.4 Å between the ends, so the energies may include a change in the stack itself."], "conventions": "The reaction energy is the end's less the start's. Each is this route's own local minimum, with the reactants or the products side by side, and their lowest form can lie well under it. Atoms keep their numbers in the clean stack, but for added ones and the site's own H, which follow those, and z runs across the layers. Each near atom is given in one periodic image, so a bond may cross the cell's edge. An IAO charge is an atom's charge in our DFT code's intrinsic atomic orbitals.", "bonds_in_HSE06": {"broken": ["N187–Si204", "O284–H286"], "formed": ["N187–H286", "Si204–O284"]}, "barrier_eV": {"HSE06": 1.32, "HISS": 1.38, "r²SCAN": 1.33, "r²SCAN+rVV10": 1.33, "RPBE": 1.52}, "reverse_barrier_eV": {"HSE06": 0.96, "HISS": 1.1, "r²SCAN": 0.97, "r²SCAN+rVV10": 0.95, "RPBE": 0.89}, "reaction_energy_eV": {"HSE06": 0.36, "HISS": 0.28, "r²SCAN": 0.37, "r²SCAN+rVV10": 0.37, "RPBE": 0.63}, "eV over the neutral site alone and H₂O in the gas": {"start": {"HSE06": -0.07, "HISS": -0.13, "r²SCAN": -0.3, "r²SCAN+rVV10": -0.53, "RPBE": 0.29}, "top": {"HSE06": 1.25, "HISS": 1.25, "r²SCAN": 1.03, "r²SCAN+rVV10": 0.8, "RPBE": 1.81}, "end": {"HSE06": 0.29, "HISS": 0.15, "r²SCAN": 0.06, "r²SCAN+rVV10": -0.15, "RPBE": 0.92}}, "agreement_of_the_functionals": {"spread_of_the_barrier": "0.20 eV, or 15% of HSE06's barrier", "all_give_the_reaction_energy_one_sign": true}, "paths": {"HSE06": {"distance_along_it_angstrom": [0.0, 2.62, 4.17, 7.19, 9.26, 12.28, 13.6], "uncorrected_energy_eV": [0.0, 0.12, 0.13, 0.01, 0.4, 1.32, 0.36], "lengths_angstrom": {"N187–Si204": [1.75, 1.74, 1.74, 1.75, 1.77, 2.13, 2.79], "N187–H286": [3.42, 5.09, 5.45, 3.41, 2.85, 1.44, 1.02], "Si204–O284": [3.89, 5.5, 5.41, 3.81, 2.83, 1.8, 1.64], "O284–H286": [0.96, 0.96, 0.96, 0.96, 0.96, 1.08, 1.7]}}, "r²SCAN": {"distance_along_it_angstrom": [0.0, 2.02, 2.67, 4.94, 7.14, 8.95, 10.54], "uncorrected_energy_eV": [0.0, 0.21, 0.19, 0.05, 0.68, 1.33, 0.37], "lengths_angstrom": {"N187–Si204": [1.75, 1.74, 1.74, 1.75, 1.79, 2.08, 2.8], "N187–H286": [3.36, 4.29, 4.33, 3.25, 2.55, 1.4, 1.02], "Si204–O284": [3.85, 5.31, 5.26, 3.61, 2.37, 1.82, 1.65], "O284–H286": [0.97, 0.96, 0.96, 0.97, 0.97, 1.11, 1.72]}}}, "hydrogen's_vibrations_in_r²SCAN": {"moving_atoms_with_all_others_held": ["H286"], "harmonic_modes_per_cm": {"start": [537, 1181, 3611], "top": ["624i", 1271, 1914], "end": [771, 1156, 3238]}, "zero_point_energy_to_add_eV": {"barrier": {"H": -0.133, "D": -0.094}, "reverse_barrier": {"H": -0.123, "D": -0.087}, "reaction_energy": {"H": -0.01, "D": -0.007}}}, "rates": {"about": "Estimates as (kT/h) exp(−barrier/kT), with any zero-point term above, and with no entropy or tunnelling. They are for atoms that already lie as at that end, so the supply of a reactant isn't in them. A barrier under 0.15 eV has none, nor has a path with no top between its ends, or an end that is held or that lies over a dip. The isotope ratio is from the harmonic partition functions of the modes above. An error of 0.1 eV is a factor of 18 at 125 °C, and of 6 at 400 °C.", "forward at 125 °C": {"log10_per_second": {"HSE06": -2.1, "HISS": -2.9, "r²SCAN": -2.2, "r²SCAN+rVV10": -2.2, "RPBE": -4.6}, "spread_in_decades": 2.5, "rate_over_that_with_D_for_every_moving_H": 3.6}, "forward at 400 °C": {"log10_per_second": {"HSE06": 4.3, "HISS": 3.8, "r²SCAN": 4.2, "r²SCAN+rVV10": 4.2, "RPBE": 2.8}, "spread_in_decades": 1.5, "rate_over_that_with_D_for_every_moving_H": 2.3}, "reverse at 125 °C": {"log10_per_second": {"HSE06": 2.3, "HISS": 0.6, "r²SCAN": 2.2, "r²SCAN+rVV10": 2.5, "RPBE": 3.2}, "spread_in_decades": 2.6, "rate_over_that_with_D_for_every_moving_H": 3.1}, "reverse at 400 °C": {"log10_per_second": {"HSE06": 6.9, "HISS": 5.8, "r²SCAN": 6.8, "r²SCAN+rVV10": 7.0, "RPBE": 7.4}, "spread_in_decades": 1.6, "rate_over_that_with_D_for_every_moving_H": 2.1}}, "electrons_in_HSE06": {"gap of 4H-SiC, eV": 3.13, "start": {"iao_charges": {"O284": -0.78, "H285": 0.4, "H286": 0.39, "N187": -1.12, "Si204": 1.74}, "localised orbitals over the valence edge of 4H-SiC": [{"eV": -1.96, "spin": "both", "filling": 1.0, "largest_shares": {"O284": 0.23}}]}, "top": {"iao_charges": {"O284": -0.7, "H285": 0.4, "H286": 0.36, "N187": -1.12, "Si204": 1.75}}, "end": {"iao_charges": {"O284": -0.85, "H285": 0.38, "H286": 0.3, "N187": -1.06, "Si204": 1.81}}}, "ends_in_HSE06": {"start": [{"atom": "O284", "bonds_angstrom": {"H285": 0.958, "H286": 0.964}, "bond_angles_degrees": [104.2]}, {"atom": "H285", "bonds_angstrom": {"O284": 0.958}}, {"atom": "H286", "bonds_angstrom": {"O284": 0.964}}, {"atom": "N187", "bonds_angstrom": {"Si204": 1.746, "Si220": 1.753, "Si170": 1.763}, "bond_angles_degrees": [108.7, 122.4, 123.8]}, {"atom": "Si204", "bonds_angstrom": {"O261": 1.62, "O241": 1.637, "O254": 1.65, "N187": 1.746}, "bond_angles_degrees": [101.3, 103.6, 105.4, 105.6, 119.1, 122.9]}], "end": [{"atom": "O284", "bonds_angstrom": {"H285": 0.968, "Si204": 1.641}, "bond_angles_degrees": [116.3]}, {"atom": "H285", "bonds_angstrom": {"O284": 0.968}}, {"atom": "H286", "bonds_angstrom": {"N187": 1.02}}, {"atom": "N187", "bonds_angstrom": {"H286": 1.02, "Si170": 1.698, "Si220": 1.705}, "bond_angles_degrees": [105.0, 113.2, 119.7]}, {"atom": "Si204", "bonds_angstrom": {"O261": 1.623, "O254": 1.631, "O284": 1.641, "O241": 1.647}, "bond_angles_degrees": [101.2, 103.9, 107.0, 108.5, 117.4, 117.4]}]}, "near_atoms_in_HSE06_angstrom": {"start": {"H286": [2.01, 0.17, 0.68], "O284": [2.14, 0.6, 1.54], "N187": [-1.11, -0.08, -0.69], "H285": [3.01, 0.32, 1.81], "Si204": [-1.48, 1.32, 0.29], "O268": [1.9, -1.01, -0.87], "Si220": [-1.44, -1.72, -0.16], "Si170": [-1.07, -0.06, -2.46], "O225": [-1.59, -1.68, 1.45], "O232": [1.48, 2.27, -0.91], "Si199": [1.42, -2.47, -0.26], "O254": [-2.57, 0.74, 1.39], "N188": [-0.2, -2.78, -0.77], "O266": [1.41, -2.36, 1.32], "O241": [-1.96, 2.48, -0.76], "O261": [-0.39, 2.03, 1.26], "Si207": [-2.49, -0.61, 2.3], "C157": [0.2, -1.3, -3.14], "C158": [-0.58, 1.65, -3.05], "Si176": [1.18, 2.15, -2.52], "O237": [-2.85, -2.21, -0.83], "Si210": [2.51, 3.13, 0.0], "O226": [1.73, 3.62, 1.3], "Si193": [0.4, 3.16, 2.08], "C154": [-2.8, -0.57, -3.08], "O282": [3.92, 2.29, 0.21], "O240": [2.44, 0.7, 4.44]}, "top, those over 0.1 Å from the start": {"H286": [0.0, 0.0, 0.0], "O284": [0.28, 0.69, 0.77], "N187": [-1.2, -0.22, -0.76], "H285": [0.99, 1.21, 0.35], "Si204": [-1.32, 1.47, 0.52], "Si220": [-1.52, -1.83, -0.21], "O225": [-1.66, -1.77, 1.41], "O254": [-2.41, 0.72, 1.49], "O241": [-1.8, 2.42, -0.75], "O261": [-0.86, 2.7, 1.54], "O237": [-2.93, -2.34, -0.85], "O226": [1.68, 3.53, 1.28], "Si193": [0.35, 3.51, 2.19], "O240": [2.42, 0.9, 4.45]}, "end, those over 0.1 Å from the start": {"H286": [-0.44, -0.04, -0.37], "O284": [0.06, 1.01, 0.87], "N187": [-1.25, -0.39, -0.88], "H285": [0.76, 1.31, 0.28], "Si204": [-1.36, 1.84, 0.8], "O268": [1.79, -1.08, -0.93], "Si220": [-1.55, -1.93, -0.22], "Si170": [-1.11, -0.21, -2.56], "O225": [-1.68, -1.72, 1.38], "O254": [-2.43, 0.85, 1.52], "N188": [-0.24, -2.96, -0.78], "O241": [-1.79, 2.48, -0.66], "O261": [-1.05, 3.08, 1.8], "C157": [0.18, -1.41, -3.21], "C158": [-0.59, 1.54, -3.04], "O237": [-2.97, -2.43, -0.86], "O226": [1.59, 3.55, 1.24], "Si193": [0.37, 3.69, 2.27], "C154": [-2.85, -0.68, -3.13], "O282": [3.85, 2.28, 0.34], "O240": [2.44, 0.98, 4.48]}}, "other_routes_in_r²SCAN": ["Its top lies 0.03 eV over the given one's."], "run_times": ["r²SCAN relaxation in our DFT code (283 atoms): 42 s on 16 vCPUs (AMD EPYC).", "r²SCAN single point with a search for lower states in our DFT code, 4 runs (283 to 286 atoms): 96 to 238 s each on 16 vCPUs (AMD EPYC, AMD EPYC 9755, Intel Xeon 6975P-C).", "sketches of the reaction's routes from a model of springs: 5 s on 2 vCPUs (AMD EPYC).", "searches for saddles and their ends with a learned potential, and not DFT (286 atoms): 65 s on one shared H100.", "r²SCAN single point in our DFT code, 3 runs (286 atoms): 57 to 125 s each on 16 vCPUs (AMD EPYC, Intel Xeon).", "r²SCAN relaxation of a reaction's end in our DFT code, 4 runs (286 atoms): 81 to 178 s each on 16 vCPUs (AMD EPYC, Intel Xeon 6975P-C).", "r²SCAN elastic band in our DFT code, 2 runs (286 atoms): 861 to 1,502 s each on 16 vCPUs (AMD EPYC, Intel Xeon 6975P-C).", "HSE06 relaxation in our DFT code (283 atoms): 272 s on 16 vCPUs (AMD EPYC).", "HSE06 single point with a search for lower states in our DFT code, 4 runs (283 to 286 atoms): 31 to 34 s each on one H100.", "HSE06 relaxation of a reaction's end in our DFT code, 2 runs (286 atoms): 341 to 1,026 s each on 16 vCPUs (AMD EPYC, Intel Xeon).", "HSE06 elastic band in our DFT code (286 atoms): 2,795 s on 32 vCPUs (AMD EPYC).", "HISS single point with a search for lower states in our DFT code, 3 runs (286 atoms): 46 to 47 s each on one H100.", "HISS single point with a search for lower states in our DFT code (283 atoms): 56 s on one H200.", "RPBE single point with a search for lower states in our DFT code, 4 runs (283 to 286 atoms): 68 to 175 s each on 16 vCPUs (AMD EPYC, Intel Xeon, Intel Xeon 6975P-C).", "r²SCAN+rVV10 single point with a search for lower states in our DFT code, 4 runs (283 to 286 atoms): 97 to 223 s each on 16 vCPUs (AMD EPYC, Intel Xeon, Intel Xeon 6975P-C).", "r²SCAN displacements of hydrogen in our DFT code, 3 runs (286 atoms): 142 to 309 s each on 16 vCPUs (AMD EPYC, Intel Xeon)."]}